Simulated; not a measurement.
{"formula": "Fe2Rh3", "space_group": "P-3m1", "property": "orbital make-up of the electronic states", "method": {"name": "r²SCAN, with Löwdin's projections of the states", "program": "our DFT code", "known_error": "In our tests on 61 crystals, our DFT code and VASP agreed within 0.05 eV on a centre and 1 point on a share nine times in ten, but another choice of orbitals often changes a share by 10 to 60% of itself, and typically moves a centre by 0.1 eV, or by 0.3 for an early metal's d and 0.7 for a metal's p."}, "notes": ["Our DFT code projects the states on free atoms' orbitals, made orthogonal by Löwdin's method, and our own script averages over energy, so counts and shares are approximate.", "A shell's centre is the mean energy of the middle 80% of its filled states, over all its element's atoms, and its marks are the means around their 10% and 90% points. Its count includes its share of the bonds, so a formally empty shell has one too.", "Energies are from the Fermi level, and states are counted down to −12 eV. A shell may have gaps between its marks, so its centre is a mean and needn't be a level. Weight in a distant band can pull a mark far out, and the centre too.", "Densities of states are of both spins, and are converged to about 5%, except beside narrow peaks and in dips. Those at the Fermi level are averaged over about 0.1 eV, so beside a steep edge they take in its tail.", "The rest of the states lies in shells that aren't named, such as most elements' outer s, or in no orbital, as between the atoms. Most metals' empty p shells aren't projected on, so their neighbours' counts and shares take in part of that weight.", "The remaining notes are on the crystal's structure and ground state.", "r²SCAN puts the magnetic metals Cr, Fe and Co too low in energy beside many of their compounds, so one that has been made can seem unstable, most of all where that element is among its competing phases.", "r²SCAN can give a metal moments that are too large, or that the real one lacks, and can choose the wrong order."], "caution": "The crystal's structure or ground state is in some doubt; see the notes after the results.", "values": {"filled_shells": {"Fe 3d": {"electrons_per_atom": 6.5, "centre_eV": -3.56, "lower_mark_eV": -5.5, "upper_mark_eV": -1.2}, "Rh 4d": {"electrons_per_atom": 8.3, "centre_eV": -2.86, "lower_mark_eV": -5.2, "upper_mark_eV": -0.7}}, "states_at_the_fermi_level_per_eV_per_atom": 0.79, "mean_states_per_eV_per_atom_in_ranges_from_the_fermi_level": {"−1.5 to 0 eV": 1.11, "−0.3 to 0 eV": 0.92, "0 to 0.3 eV": 0.96, "0 to 1.5 eV": 0.98}, "shares_at_the_fermi_level_percent": {"Rh 4d": 61, "Fe 3d": 30, "the rest": 10}, "states_at_the_fermi_level_per_eV_per_atom_of_its_element": {"Fe 3d": 0.58, "Rh 4d": 0.8}}, "structure": {"cell": {"a": 2.746, "c": 10.374}, "sites": [["Fe", "2d", "1/3", "2/3", 0.1989], ["Rh", "1a", 0, 0, 0], ["Rh", "2d", "1/3", "2/3", 0.6096]], "relaxed_in": "r²SCAN", "starting_structure": "a calculated one from the Alexandria database"}, "ground_state": {"method": "r²SCAN", "program": "our DFT code", "energy_above_hull_meV_per_atom": 126, "magnetic_order": "antiferromagnetic"}, "notes_on_the_results": {"notes": ["Within 1.5 eV of the Fermi level the density of states, per eV and atom and averaged over about 0.1 eV, is highest (1.49) at −1.30 eV. Within 1.5 eV of the Fermi level it is lowest (0.71) at +0.60 eV.", "The remaining notes are on the crystal's structure and ground state.", "The ground state leaves out spin–orbit coupling, which is strong on Rh, and can change or remove the moments, and with them the order and any gap."]}, "run_times": {"this_property": ["Our DFT code, r²SCAN single point with density of states (10 atoms, 675 k-points, 2,916-point k-mesh for the density of states, spin-polarised): 19 s on 16 vCPUs (AMD EPYC)."]}}